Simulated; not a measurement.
{"formula": "PbIn2Br2Cl2", "space_group": "C2/m", "property": "refractive index and optical absorption", "method": {"name": "r²SCAN+rVV10 by independent particles, moved to HSE06's gap, without excitons, local fields, phonons or spin–orbit coupling", "program": "dft", "known_error": "In our tests on 54 crystals with direct gaps over 1.2 eV, it missed the refractive index measured below the gap by 3% on average, while Abbe numbers were about a quarter too high, and absorption near the edge was often only half the measured."}, "notes": ["Local fields would lower the index and the absorption most for light polarised perpendicular to its layers. In our tests on four layered semiconductors, that index less the one within the layers was 0.2 to 0.6 too high, so a large birefringence may be half the real one, and a small one many times too small or of the wrong sign. If p, d or f levels of Pb form a band edge, spin–orbit coupling mixes them, which can brighten a weak or forbidden transition, though not one that parity forbids, and can shrink the spread between polarisations.", "The onsets share the error of HSE06's gap. In our tests on ten halides of Tl or Pb, HSE06 without spin–orbit coupling missed the measured gap by 0.3 eV on average, either way.", "In our tests on five halides of Tl or Pb, HSE06's gap with the coupling was 0.4 to 1.0 eV narrower than the measured one.", "Coordinates of k are in the reciprocal axes of the conventional cell.", "The remaining notes are on the crystal's structure and ground state.", "Without spin–orbit coupling, the gap in r²SCAN+rVV10 of a compound of Pb, Bi or Po can be far wider than the real one, as it is in PbTe and Bi₂Te₃.", "With spin–orbit coupling a gap in r²SCAN+rVV10 is usually too narrow, so it needn't be nearer the real one than the gap without."], "caution": "Some of these results are doubtful; see the notes after them.", "values": {"refractive_index_at_long_wavelengths": 2.28, "electronic_permittivity": 5.21, "refractive_index_at_589_nm": 2.48, "refractive_index_at_589_nm_by_polarisation": {"along c": 2.35, "along b": 2.41, "perpendicular to the bc plane": 2.67}, "birefringence_at_long_wavelengths": 0.218, "birefringence_at_589_nm": 0.317, "abbe_number": null, "onset_of_direct_absorption_at_1_per_μm_eV": 2.44, "onset_above_band_gap_eV": 0.18, "onset_of_direct_absorption_at_10_per_μm_eV": 3.36, "direct_absorption_at_589_nm_per_μm": 0, "efficiency_of_an_ideal_solar_cell_0.5_μm_thick_by_direct_absorption_percent": 12.2}, "structure": {"cell": {"a": 15.28, "b": 4.269, "c": 7.679, "beta": 113.57}, "sites": [["Pb", "2a", 0, 0, 0], ["In", "4i", 0.1334, 0, 0.5823], ["Br", "4i", 0.2108, 0, 0.2435], ["Cl", "4i", 0.4812, 0, 0.2371]], "relaxed_in": "r²SCAN+rVV10", "starting_structure": "a calculated one from the Alexandria database"}, "ground_state": {"method": "r²SCAN+rVV10", "program": "dft", "energy_above_hull_meV_per_atom": 68, "magnetic_order": "none"}, "notes_on_the_results": {"notes": ["Every transition is moved up by 0.38 eV, which makes the least direct gap 2.41 eV, as in HSE06. The band gap in HSE06 is 2.26 eV, and without phonons nothing is absorbed between the two.", "The transition across r²SCAN+rVV10's least direct gap, at a point near k = (0.2, 0, 0.23), is weak: its Kane energy 2|p|²/m is 0.88 eV, as a mean over polarisations. The first transition at that point whose mean Kane energy is 1 eV or more lies 1.13 eV higher.", "Some polarisation reaches 1 per μm at 2.41 eV, and at 3.01 eV all of them do, a spread of 0.60 eV. The first polarisation lies at 7° from a and the last along b, 90° apart.", "Up to 9 eV, the mean ε₂, smoothed by 0.1 eV, has peaks of 5.3 at 3.6 eV and 8.0 at 5.1 eV.", "The mean index rises by 0.2366 from 656 to 486 nm, for an Abbe number of 6.3, which doesn't count, since the crystal absorbs at or near those wavelengths.", "Sunlight (AM1.5G) offers 9.6 mA/cm² above the band gap of 2.26 eV, of which a film 500 nm thick on a mirror, with no reflection at its front, absorbs 6.8 by direct transitions. With only the radiative loss of a perfect absorber with that gap, a film's efficiency would be 12.2%.", "Spin–orbit coupling, which is left out, narrows the least direct gap by 0.23 eV, and may move the onsets by as much."]}, "run_times": {"this_property": ["HSE06 single point with band energies (7 atoms, 48 k-points, bands at 8 k-points): 15 s on 16 vCPUs (AMD EPYC).", "r²SCAN+rVV10 single point with independent-particle optics (7 atoms, 80 k-points, 75 bands, k·p interpolation between the k-points): 82 s on 4 vCPUs (Intel Xeon).", "r²SCAN+rVV10 single point with independent-particle optics (7 atoms, 80 k-points, 1 k-point for the optics, 15 empty bands): 48 s on 4 vCPUs (Intel Xeon).", "Together these used 13 vCPU-minutes."]}}